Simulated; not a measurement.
{"formula": "Ca6Rh5O15", "space_group": "R32", "property": "relaxed structure and formation energy", "method": {"name": "r²SCAN", "program": "dft", "known_error": "On oxides and halides in our tests, it missed measured formation enthalpies by 0.07 eV per atom and volumes by 1% on average. Its competing phases and elements may have used any of our builds. Put on one zero, their energies agreed within 0.13 meV per atom in nine of ten, but about one magnetic run in fifty ended in another state."}, "notes": ["A learned potential took the relaxation's first steps, and DFT finished it. No distortion of lower symmetry was looked for, except any that an order of spins or orbitals brings, so the crystal may be unstable against one.", "The hull is built from a list of measured and predicted phases of these elements, in the same method. Most of those were relaxed by a learned potential and then loosely by DFT, which in a few left the potential's cell as it was.", "In our tests the cohesive energies of 22 transition metals missed by 0.4 eV per atom on average, and a compound carries its elements' errors in proportion.", "A label such as Ca1 counts that element's sites, in the structure's order.", "The formation energy is relative to fcc Ca, fcc Rh and O₂ molecules.", "Our list of phases has no other structure of this formula, so none was compared.", "Its gap is called direct or indirect in the zone of the magnetic cell, which is twice as large as the crystal's primitive cell and folds its bands.", "The calculation leaves out spin–orbit coupling, which is strong on Rh, and can change or remove the moments, and with them the order and any gap.", "r²SCAN can choose the wrong magnetic order, or give one to a crystal that really has none."], "caution": "Some of these results are doubtful; see the notes after them.", "structure": {"cell": {"a": 9.256, "c": 13.039}, "sites": [["Ca", "9d", 0.6494, 0, 0], ["Ca", "9e", 0.3109, 0, 0.5], ["Rh", "3a", 0, 0, 0], ["Rh", "6c", 0, 0, 0.2021], ["Rh", "6c", 0, 0, 0.3983], ["O", "9e", 0.8344, 0, 0.5], ["O", "18f", 0.0271, 0.1841, 0.7], ["O", "18f", 0.0613, 0.8767, 0.1018]], "relaxed_in": "r²SCAN", "before_relaxation": {"source": "a guess, made by putting other elements into another crystal's structure, and relaxing or resizing it with learned potentials", "space_group": "R32", "cell": {"a": 9.345, "c": 12.82}, "sites": [["Ca", "9d", 0.65, 0, 0], ["Ca", "9e", 0.3088, 0, 0.5], ["Rh", "3a", 0, 0, 0], ["Rh", "6c", 0, 0, 0.1981], ["Rh", "6c", 0, 0, 0.3977], ["O", "9e", 0.8346, 0, 0.5], ["O", "18f", 0.0277, 0.1831, 0.702], ["O", "18f", 0.0681, 0.8793, 0.1]]}}, "values": {"formation_energy_eV_per_atom": -1.971, "energy_above_hull_meV_per_atom": 79, "cohesive_energy_eV_per_atom": 5.14, "band_gap_eV": 0.2, "gap_is_direct": true, "least_direct_gap_eV": 0.2, "density_g_per_cm3": 5.12, "volume_Å3_per_atom": 12.4, "magnetic_order": "antiferromagnetic", "kind_of_order_is_decided_in_this_method": false, "net_moment_μB_per_formula_unit": 0.0, "dimensions_of_bonding": 3, "is_polar": false, "nearest_neighbours_Å": {"Rh–O": 2.0, "Ca–O": 2.31}, "neighbours": {"Ca1": "8 O at 2.31 to 2.79 Å", "Ca2": "8 O (6 at 2.36 to 2.49 and 2 at 2.92 Å) [2 more O at 3.45 Å]", "Rh1": "6 O at 2.01 Å", "Rh2 and Rh3": "6 O at 2.00 to 2.04 Å and 1 Rh at 2.56 Å [RhO₆ octahedron, angles 82 to 103°]", "O1 and O2": "2 Rh at 2.03 to 2.04 Å (77 to 82° apart) and 4 Ca at 2.40 to 2.92 Å", "O3": "2 Rh at 2.00 and 2.01 Å (82° apart) and 2 Ca at 2.31 and 2.36 Å"}, "shortest_distances_of_other_pairs_Å": {"Ca–Rh": 3.13, "Ca–Ca": 3.57}, "lowest_mixture_of_other_formulas": [{"formula": "CaRhO3", "space_group": "Cmcm", "share_of_atoms": 0.577, "formation_energy_eV_per_atom": -1.919, "structure_is_from": "the Materials Project"}, {"formula": "CaRh2O4", "space_group": "Pnma", "share_of_atoms": 0.269, "formation_energy_eV_per_atom": -1.662, "structure_is_from": "the Materials Project"}, {"formula": "CaO", "space_group": "Fm-3m", "share_of_atoms": 0.154, "formation_energy_eV_per_atom": -3.219, "structure_is_from": "the Materials Project"}], "energy_above_that_mixture_meV_per_atom": 79}, "notes_on_the_results": {"notes": ["Through its 8 O, Ca1 shares faces with 4 Ca and 2 Rh, edges with 3 Rh, and corners with 8 Ca and 4 Rh. Through its 8 O, Ca2 shares faces with 4 Ca and 2 Rh, edges with 2 Ca and 2 Rh, and corners with 4 Ca and 6 Rh. Through its 6 O, Rh1 shares faces with 2 Rh, edges with 3 Ca, and corners with 6 Ca. Through its 6 O, Rh2 shares faces with 2 Rh, edges with 6 Ca, and corners with 6 Ca. Through its 6 O, Rh3 shares faces with 6 Ca and 2 Rh, and corners with 6 Ca.", "The relaxed crystal is itself among the listed phases, one built by analogy with a form of Sr₆Rh₅O₁₅.", "The magnetic order is undecided, since the states that were compared may fill their orbitals differently.", "In its magnetic order, a distortion strains the crystal by up to 0.3% and shifts atoms by up to 0.03 Å, which is averaged out in the structure that is given. Before that averaging, Rh1 has 6 O (2 at 1.98, 2 at 2.01 and 2 at 2.04 Å).", "Without a U, the gap in r²SCAN of a compound with moments on an open d shell can be several times too narrow."]}, "run_times": {"relaxation_and_ground_state": ["The learned potential PET-MAD, first guess at the structure, which DFT may not use (26 atoms): 12 s on 4 vCPUs (AMD EPYC).", "r²SCAN single point, 2 runs (26 atoms): 27 s (108 k-points, light settings) and 37 s (32 k-points, spin-polarised) on 4 vCPUs (Intel Xeon).", "r²SCAN single point, 30 runs (spin-polarised): from 9 s (26 atoms, 80 k-points, light settings) to 5.1 min (52 atoms, 200 k-points) on 16 vCPUs, summing to 35 min.", "r²SCAN relaxation, 7 runs (spin-polarised): from 51 s (26 atoms, 112 k-points, 7 steps) to 6.8 min (52 atoms, 200 k-points, 8 steps) on 16 vCPUs, summing to 24 min.", "r²SCAN single point, 7 runs (52 atoms, spin-polarised): from 33 s (4×4×4 k-mesh, light settings) to 6.6 min (162 k-points) on 16 vCPUs, summing to 17 min.", "r²SCAN relaxation (52 atoms, 4×4×4 k-mesh, spin-polarised, 6 steps): 14 min on 16 vCPUs (Intel Xeon).", "r²SCAN single point with band energies, 2 runs (52 atoms, 200 k-points, spin-polarised): 5.3 min (bands at 22 k-points) and 7.8 min (bands at 78 k-points) on 16 vCPUs (Intel Xeon).", "Together these used 28 vCPU-hours."]}}